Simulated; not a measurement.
{"formula": "SrNiReO6", "space_group": "C2", "property": "electric field gradients and quadrupole couplings", "method": {"name": "r²SCAN+U (U = 2.4 eV on Ni)", "program": "our DFT code", "known_error": "In our tests on 74 crystals, none a known magnet or with a U, 83 quadrupole couplings lay typically 10% from the measured ones, but small ones can be far off, and in four salts with nearly degenerate d orbitals Fe's Mössbauer splittings were mostly 1.6 to 3 times too large."}, "notes": ["The gradients are for atoms at rest. Vzz is the tensor's principal value of largest size. A coupling is the size of eQVzz/h, for the isotope's tabulated quadrupole moment Q (Stone, IAEA, INDC(NDS)-0833, 2021). A site's number counts its element's sites in the structure's order. The gradients are calculated with harder PAW data than usual, which can change the gradients at elements other than Re by about a tenth.", "Spin–orbit coupling is left out, which can move the gradients at and beside Re. In our tests it moved some heavy elements' by next to nothing, and Bi's in Bi₂Se₃ by over half.", "The gradient at Ni is less sure than the known error says. In our repeats of gradients over 0.3 × 10²¹ V/m² that passed our other checks, our DFT code's and VASP's sizes differed by over a quarter at 17 of 48 sites of Ni and 12 of 44 of Ir, against 4% of all others.", "The gradients are those of the magnetic state, whose order, uneven filling of the orbitals or slight distortion can give a site a gradient or an asymmetry that the structure's symmetry forbids. Where it makes a site's atoms differ, the largest is given. An NQR line leaves out the hyperfine field of that order, which would split it.", "The remaining notes are on the crystal's structure and ground state.", "In our tests on oxides, the gap in r²SCAN with a U missed measured ones by 0.5 eV on average, and was about as often too wide as too narrow.", "r²SCAN+U can choose the wrong magnetic order, or give one to a crystal that really has none."], "caution": "Some of these results are doubtful; see the notes after them.", "structure": {"cell": {"a": 5.205, "b": 8.668, "c": 5.317, "beta": 92.24}, "sites": [["Sr", "2a", 0, 0, 0], ["Ni", "2b", 0, 0.6777, 0.5], ["Re", "2b", 0, 0.3395, 0.5], ["O", "4c", 0.1162, 0.5144, 0.696], ["O", "4c", 0.1731, 0.2141, 0.7203], ["O", "4c", 0.1975, 0.8264, 0.6847]], "relaxed_in": "r²SCAN+U (U = 2.4 eV on Ni)", "starting_structure": "a calculated one from the Alexandria database"}, "values": {"sites": {"Sr": {"Vzz_1e21_V_per_m2": -3.26, "asymmetry": 0.25, "isotope": "87Sr", "quadrupole_coupling_size_MHz": 24.1, "highest_NQR_line_MHz": 3.99}, "Ni": {"Vzz_1e21_V_per_m2": -2.05, "asymmetry": 0.37, "isotope": "61Ni", "quadrupole_coupling_size_MHz": 8.04, "highest_NQR_line_MHz": 4.11}, "Re": {"Vzz_1e21_V_per_m2": -14.1, "asymmetry": 0.23, "Vzz_axis": "at 39° to its shortest bond (to O)", "isotope": "187Re", "quadrupole_coupling_size_MHz": 660, "highest_NQR_line_MHz": 196}, "O1": {"Vzz_1e21_V_per_m2": 5.42, "asymmetry": 0.56, "isotope": "17O", "quadrupole_coupling_size_MHz": 3.35, "highest_NQR_line_MHz": 0.954}, "O2": {"Vzz_1e21_V_per_m2": 2.73, "asymmetry": 0.93, "isotope": "17O", "quadrupole_coupling_size_MHz": 1.69, "highest_NQR_line_MHz": 0.453}, "O3": {"Vzz_1e21_V_per_m2": 4.43, "asymmetry": 0.64, "isotope": "17O", "quadrupole_coupling_size_MHz": 2.74, "highest_NQR_line_MHz": 0.77}}}, "ground_state": {"method": "r²SCAN+U", "program": "our DFT code", "energy_above_hull_meV_per_atom": 87, "magnetic_order": "ferromagnetic", "kind_of_order_is_decided_in_this_method": false}, "notes_on_the_results": {"notes": ["By Löwdin's projections, Re's d orbitals hold 4.48 electrons, and dxy + dx²−y² − (dxz + dyz)/2 − dz² is 0.00, with z along the axis of Vzz. These counts move charge from anions to cations, so they compare only between sites with like neighbours, and to about 0.03 electron. A positive imbalance makes Vzz more positive, but uneven p orbitals, which aren't counted, often outweigh it.", "Where the asymmetry is near 1, Vzz's sign and axis say little.", "The remaining notes are on the crystal's structure and ground state.", "The magnetic order is undecided, since the lowest states are too close to rank with confidence.", "The gap depends on the order: in r²SCAN+U and on the same k-points, another state, with opposed spins and no net moment, has a gap that is 0.11 eV wider.", "The electrons with a U may settle in several states, and this is the lowest that a search found in this cell."]}, "run_times": {"this_property": ["Our DFT code, r²SCAN+U single point with electric field gradients (9 atoms, 384 k-points, spin-polarised, 800 eV cutoff): 73 s on 16 vCPUs (Intel Xeon).", "Our DFT code, r²SCAN+U single point (9 atoms, 384 k-points, spin-polarised): 40 s on 16 vCPUs (Intel Xeon).", "Together these used 30 vCPU-minutes."]}}